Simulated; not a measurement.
{"formula": "Mg3MnBr8", "space_group": "R-3m", "property": "band gap and magnetic moments under pressure", "method": {"name": "r²SCAN+U+rVV10 (U = 1.7 eV on Mn), from cells of slightly less and more volume with the shape and atoms relaxed, at 0 K", "program": "dft", "known_error": "In our tests of r²SCAN on nine mostly stiff crystals without moments, the gap's dE/d ln V was on average 1.0 eV from the measured one and its dE/dP 7 meV per GPa, though a soft crystal's error per GPa can be many times that, and those tests say nothing of a magnet's slopes."}, "notes": ["Its molecules, chains or layers are only weakly bound to one another, so the modulus, and any slope per GPa, is rough.", "The remaining notes are on the crystal's structure and ground state.", "In our tests on five chlorides and bromides, the gap in r²SCAN with a U was up to 1.5 eV too narrow.", "r²SCAN+U+rVV10 can choose the wrong magnetic order, or give one to a crystal that really has none."], "structure": {"cell": {"a": 7.673, "c": 18.827}, "sites": [["Mg", "9d", 0.5, 0, 0.5], ["Mn", "3b", 0, 0, 0.5], ["Br", "6c", 0, 0, 0.2462], ["Br", "18h", 0.1655, 0.8345, 0.0867]], "relaxed_in": "r²SCAN+U+rVV10 (U = 1.7 eV on Mn)", "starting_structure": "a calculated one from the Alexandria database"}, "values": {"gap_slope_with_pressure_meV_per_GPa": -78.3, "gap_slope_with_log_volume_eV": 1.49, "least_direct_gap_slope_with_log_volume_eV": 1.5, "log_moment_slope_with_log_volume": 0.01, "hydrostatic_bulk_modulus_GPa": 19.0}, "ground_state": {"method": "r²SCAN+U+rVV10", "program": "dft", "energy_above_hull_meV_per_atom": 1, "band_gap_eV": 4.11, "magnetic_order": "antiferromagnetic"}, "notes_on_the_results": {"notes": ["With 2% less and more volume (steps of 0.02 in ln V), and the shape and atoms relaxed, in the same magnetic order, the pressure changes by +0.42 and −0.34 GPa, which is a bulk modulus of 19.0 GPa. Each 1% of volume changes a by 0.17% and c by 0.67%.", "The r²SCAN+U+rVV10 gap changes by −31 meV when squeezed and by +28 meV when stretched, so dE/d ln V is 1.49 eV and dE/dP is −78.3 meV per GPa.", "The gap stays direct, so the least direct gap has nearly the same slope.", "The integral of the spin density's size, which is 0.42 μB per atom, changes by −0.02% when squeezed and by +0.02% when stretched, so d ln m/d ln V is 0.01.", "The remaining notes are on the crystal's structure and ground state.", "The crystal's relaxation began in space group C2/m with 12 atoms in the primitive cell, and ended within 0.03 Å of the higher symmetry of space group R-3m.", "The spins lie 7.7 Å or more apart and hardly couple, so they would be paramagnetic at all but the lowest temperatures."]}, "run_times": {"this_property": ["r²SCAN+U+rVV10 relaxation in a fixed cell, 7 runs (24 atoms, 75 k-points, spin-polarised): from 22 s (1 step) to 67 s (4 steps) on 16 vCPUs (Intel Xeon), summing to 4.5 min.", "r²SCAN+U+rVV10 single point with band energies, 3 runs (24 atoms, 75 k-points, bands at 39 k-points, spin-polarised): 37 to 63 s each on 16 vCPUs (Intel Xeon), summing to 2.4 min.", "Together these used 1.8 vCPU-hours."]}}